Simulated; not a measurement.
{"property": "binding of a point defect to a dislocation", "host": "SiC", "host_structure": "4H", "dislocation": "basal 30° Shockley partial", "burgers_vector": "1/3⟨1-100⟩, 1.78 Å long", "line": "⟨11-20⟩", "glide_plane": "(0001)", "core": "C core", "form": "glide set, with its core atoms paired along the line", "defect": "Cl in place of C", "series": ["Substitutes for C, and its vacancy, at the basal 30° Shockley partial (C core) in 4H-SiC, by defect", "Cl in place of C at the dislocations of 4H-SiC, by dislocation"], "definition": "The defect's energy in the perfect crystal less that at its best place found at the core, each over the same cell without it, so that a positive value means attraction. The defect is defined by the atoms added and removed, and may take any shape. The main value has the Fermi level at the middle of each method's own gap, and on each side the charge that HSE06 makes stable there, among those found. The cores' own bands keep their filling.", "cell": "A periodic cell of 896 atoms, 12.3 Å long along the line, has two straight dislocations of opposite sign, joined by a ribbon of single Shockley stacking fault. Each lies 17 Å from the nearest other, and the cell was strained to cancel its mean stress, except along the line. The two cores are chemically unlike. One dislocation takes the defect.", "method": "Plane-wave PAW DFT in our DFT code, at 0 K, with no vibrations or spin–orbit coupling. Every run has a cutoff of 330 eV (the middle of its fade, and below the program's default for many elements) and Gaussian smearing of 0.01 eV. r²SCAN relaxed the structures, at its own lattice. The values in HSE06 and a dielectric-dependent r²SCAN hybrid (15.1% exact exchange, which is 1/ε∞ in r²SCAN) are single points on those. Each supercell's energy follows our DFT code's search for lower electronic states, magnetic ones included. The reference is a perfect supercell of 896 atoms with the same length along the line. Forces are under 0.02 eV/Å, at the k-point (¼, ¼, ¼). Charged cells have Kumagai and Oba's correction, with r²SCAN's static permittivity (a mean of 10.0), and the two cells are aligned by the potential at the atoms farthest from the cores. A charge counts only where our own test finds its carriers bound to the defect, and not spread through the cell or along a core. A carrier that only a hybrid's own relaxation would trap is missed.", "search": "At the core the learned potential PET-MAD made 62 relaxations, from unlike sites and from random leaps. At each charge of the main search another learned potential relaxed 40 starts. DFT relaxed 20 structures: the lowest of those and some sites picked for their strain or bonding, and at other charges its own lowest and some with a bond opened. The perfect crystal was searched likewise, with 10 in DFT.", "known_errors": "This kind of calculation missed its small check against measurements. In Si, r²SCAN binds neutral O 44% and neutral B 90% more strongly than measured, and neutral Au 53% more weakly, though measurements average over sites. A weaker check of sites, mostly against images of nitride alloys, passed with 9 of 10: in eight cases in GaN, AlN and diamond (four from one experiment) r²SCAN puts the solute on the observed side of the core, as its size alone would, and in GaN it picks the dislocation that gathers more Al, but not the one that gathers more Mg. Binding energies in other hosts, and the charge levels, are unchecked. In 15 repeats, a cell with 1.8 times the atoms changed r²SCAN's binding by 0.025 eV (3%) on average, and by up to 0.08 eV (20%) for a charged dopant in GaAs. In 5, a longer line changed it by 0.016 eV (1%) on average. In 29 random cases, two searches from different seeds, one twice as wide and neither with exchanges of atoms, gave main values within 0.05 eV in 25. For a vacancy and an interstitial in SiC they differed by 0.6 and 0.7 eV (19 and 66%). In 6 cases the energy at some charge differed by over 0.1 eV, so the other charges and the levels are less sure. On 67 bindings in 14 semiconductors, r²SCAN in VASP differed by 0.024 eV (2%) on average, and at most by 0.18 eV (43%), for Cu in InP. That leaves out five in which VASP ended in another spin state, and those in which it gave no value. In 58 tests of r²SCAN, PBEsol and RPBE on small cells, these settings gave forces within 0.5% of those at 600 eV with the default cores.", "charge": {"at_the_core": 1, "in_the_perfect_crystal": 3}, "binding_energy_eV": {"r²SCAN": 3.97, "HSE06": 3.54, "dielectric-dependent r²SCAN hybrid": 3.9}, "agreement": "All find attraction. They span 0.43 eV, or 11% of their mean size.", "by_charge": {"+3": {"r²SCAN at the core": "not calculated", "r²SCAN in the perfect crystal": "4 Si at 2.28–2.41 Å, 0.0 μB"}, "+2": {"r²SCAN at the core": "3 Si at 2.15–2.25 Å, 1.0 μB", "r²SCAN in the perfect crystal": "4 Si at 2.26–2.51 Å, 1.0 μB", "binding_eV": {"r²SCAN": 3.32, "HSE06": 3.21}}, "+1": {"r²SCAN at the core": "3 Si at 2.14–2.23 Å, 0.0 μB", "r²SCAN in the perfect crystal": "4 Si at 2.25–2.62 Å, 0.0 μB", "binding_eV": {"r²SCAN": 4.53, "HSE06": 4.48}}, "0": {"r²SCAN at the core": "3 Si at 2.15–2.20 Å, 1.0 μB", "r²SCAN in the perfect crystal": "4 Si at 2.20–2.61 Å, 1.0 μB", "binding_eV": {"r²SCAN": 5.14, "HSE06": 4.86}}, "−1": {"r²SCAN at the core": "3 Si at 2.15–2.18 Å, 0.0 μB, but not stable while the clean core is neutral, so the core itself may hold these carriers", "r²SCAN in the perfect crystal": "4 Si at 2.18–2.65 Å, 0.0 μB"}, "−2": {"r²SCAN at the core": "leaves electrons in a band", "r²SCAN in the perfect crystal": "not calculated"}, "−3": {"r²SCAN at the core": "leaves electrons in a band", "r²SCAN in the perfect crystal": "not calculated"}}, "charge_levels": {"about": "Transitions between the charges that count, in eV above the perfect crystal's valence edge, so with no shallow, hydrogen-like ones. HSE06 has only the charges that r²SCAN makes stable, or nearly so, in or near its gap, at the core or in the crystal. The core's are given only within the window in which the clean core stays neutral, as judged by the clean array's bands and by opening a bond to trap two carriers. Here it's narrowed by a deeper trap, which separate runs found by relaxing a guest's charged form without the guest.", "r²SCAN": {"crystal's_gap": 2.61, "in_the_perfect_crystal": {"+3/+2": 1.36, "+2/+1": 1.81, "+1/0": 2.05, "0/−1": 2.45}, "window": [0.44, 1.7], "at_the_core": {"+2/+1": 0.6, "+1/0": 1.45}, "binding_eV_with_the_Fermi_level_at_the_window's_ends": [2.4, 4.67]}, "HSE06": {"crystal's_gap": 3.14, "in_the_perfect_crystal": {"+3/+2": 1.85, "+2/+1": 2.23, "+1/0": 2.52, "0/−1": 2.86}, "window": [0.46, 2.39], "at_the_core": {"+2/+1": 0.96, "+1/0": 2.14}, "binding_eV_with_the_Fermi_level_at_the_window's_ends": [1.82, 4.72]}}, "by_place": {"about": "r²SCAN's binding at each unlike place that it relaxed, with the charge +1 there and in the perfect crystal. The crystal has hexagonal and cubic sites, and the reference is the lower, so a place of the other sort includes their difference.", "columns": ["x from the core's middle (Å)", "y", "the clean site's volume (% over the crystal's)", "nearest atoms", "binding (eV)"], "rows": [[0.0, -0.5, -3.6, "3 Si at 2.14–2.23 Å", 4.53], [0.0, -0.5, -4.3, "3 Si at 2.14–2.24 Å", 4.51], [0.0, -0.5, -3.6, "3 Si at 2.16–2.22 Å", 4.39], [2.5, -0.4, -5.3, "4 Si at 2.16–2.60 Å", 3.27], [1.3, 2.2, 6.9, "4 Si at 2.29–2.69 Å", 1.2], [-8.5, 9.8, -0.5, "4 Si at 2.28–2.60 Å", 0.0, "between the dislocations"]]}, "structures_in_r²SCAN": {"about": "Of the main states. Atoms are given in Å from the guest, with z along the line, and at the core y normal to (0001). The crystal's nearest neighbours are 1.89 Å apart. A Löwdin charge depends on its basis, and suits only a comparison of the two places.", "clean_core": {"period_ang": 6.16, "in_6.16_ang_of_line": {"rings_of_3_4_5_or_7_atoms": {"5": 3}, "atoms_without_their_four_usual_neighbours": {"C bonded to 1 C and 3 Si": 2}}, "shortest_and_longest_bonds_ang": {"Si–C": [1.81, 1.98], "C–C": [1.74, 1.74]}, "least_and_greatest_bond_angle_deg": [89, 128]}, "at_the_core": {"ang_from_the_core's_middle": 0.5, "side": "the extra half-plane's (compressed)", "clean_site's_Voronoi_volume_percent_over_the_crystal's": -3.6, "clean_site's_neighbours": {"C": 1, "Si": 3}, "electron's_potential_energy_at_the_clean_site_over_the_far_atoms'_eV": -0.55, "nearest_atoms": "3 Si at 2.14–2.23 Å", "ang_off_its_site": 0.9, "host_atoms_that_moved_over_0.3_bonds": 1, "Lowdin_charge_e": 0.1, "moment_added_to_the_cell_muB": 0.0, "charge_correction_eV": 0.06, "atoms": ["Cl 0.00 0.00 0.00", "Si 1.94 0.90 -0.12", "Si -1.92 0.88 0.58", "Si 0.02 -2.22 0.24", "C -2.52 0.14 -1.06", "C 0.89 -2.43 -1.37", "C 2.55 0.15 1.47", "C -1.77 -2.43 0.37", "C 2.55 0.14 -1.65", "C 1.43 2.67 -0.38", "C -1.42 2.64 0.82", "C 0.91 -2.45 1.78", "Si -1.58 0.74 -2.66", "C -0.01 0.02 3.29", "C -2.58 0.14 2.08", "Si -0.45 3.23 -0.66", "Si -2.60 -1.76 -1.15"]}, "in_the_perfect_crystal": {"nearest_atoms": "4 Si at 2.28–2.41 Å", "ang_off_its_site": 0.06, "host_atoms_that_moved_over_0.3_bonds": 1, "Lowdin_charge_e": 0.12, "moment_added_to_the_cell_muB": 0.0, "charge_correction_eV": 0.63, "atoms": ["Cl 0.00 0.00 0.00", "Si -1.07 0.82 1.84", "Si -1.07 0.82 -1.84", "Si 2.14 0.82 0.00", "Si 0.00 -2.41 0.00", "C 0.91 -2.49 1.57", "C 0.91 -2.49 -1.57", "C -1.82 -2.49 0.00", "C 0.00 0.06 3.10", "C 0.00 0.06 -3.10", "C 2.69 0.06 1.56", "C 2.69 0.06 -1.56", "C -2.69 0.06 1.55", "C -2.69 0.06 -1.55", "C -0.90 2.61 1.56", "C 1.80 2.61 0.00", "C -0.90 2.61 -1.56", "Si 0.00 3.21 0.00"]}}, "run_times": ["r²SCAN relaxation of the host alone in the dipole's cell, with a search for lower electronic states, in our DFT code (896 atoms): 552 s on 32 vCPUs (AMD EPYC).", "a search of a defect's sites and shapes, with the learned potential PET-MAD, 2 runs (896 atoms): 393 to 502 s each on 16 vCPUs (AMD EPYC).", "r²SCAN relaxation of the defect in the dipole's cell, with a search for lower electronic states, in our DFT code, 20 runs (896 atoms): 34 to 151 s each on one H100.", "relaxations with a learned potential, and not DFT, 12 runs (896 atoms): 7 to 17 s each on one shared H100.", "r²SCAN relaxation of the host after the guest has left, in the dipole's cell, with a search for lower electronic states, in our DFT code, 4 runs (896 atoms): 36 to 43 s each on one H100.", "HSE06 single point of the defect in the dipole's cell, with a search for lower electronic states, in our DFT code, 4 runs (896 atoms): 61 to 66 s each on one H100.", "HSE06 single point of the host alone in the dipole's cell, with a search for lower electronic states, in our DFT code (896 atoms): 57 s on one H200.", "r²SCAN relaxation of carriers that the clean core traps, in the dipole's cell, with a search for lower electronic states, in our DFT code, 2 runs (896 atoms): 652 to 792 s each on 32 vCPUs (AMD EPYC).", "HSE06 single point of carriers that the clean core traps, in the dipole's cell, with a search for lower electronic states, in our DFT code (896 atoms): 57 s on one H200.", "dielectric-dependent r²SCAN hybrid single point of the defect in the dipole's cell, with a search for lower electronic states, in our DFT code (896 atoms): 86 s on one H100.", "dielectric-dependent r²SCAN hybrid single point of the host alone in the dipole's cell, with a search for lower electronic states, in our DFT code (896 atoms): 78 s on one H200.", "r²SCAN relaxation of the host alone in the perfect supercell, with a search for lower electronic states, in our DFT code (896 atoms): 455 s on 32 vCPUs (AMD EPYC).", "r²SCAN relaxation of the defect in the perfect supercell, with a search for lower electronic states, in our DFT code, 10 runs (896 atoms): 32 to 64 s each on one H100.", "HSE06 single point of the defect in the perfect supercell, with a search for lower electronic states, in our DFT code, 5 runs (896 atoms): 61 to 65 s each on one H100.", "HSE06 single point of the host alone in the perfect supercell, with a search for lower electronic states, in our DFT code (896 atoms): 61 s on one H200.", "dielectric-dependent r²SCAN hybrid single point of the defect in the perfect supercell, with a search for lower electronic states, in our DFT code (896 atoms): 84 s on one H100.", "dielectric-dependent r²SCAN hybrid single point of the host alone in the perfect supercell, with a search for lower electronic states, in our DFT code (896 atoms): 88 s on one H100."]}